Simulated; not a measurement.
{"formula": "Cr2WO6", "space_group": "P4_2/mnm", "property": "quasiparticle band gap", "method": {"name": "G₀W₀ from r²SCAN, without phonons or spin–orbit coupling, but for the values that name the coupling", "program": "VASP 6.6.1", "known_error": "In our tests on 16 magnetic insulators of 3d metals, G₀W₀ from r²SCAN missed the measured gap, mostly an optical one, by 0.35 eV on average and by 1.1 at worst, and was usually too narrow."}, "notes": ["The d orbitals of Cr are filled as in the ground state, but neither r²SCAN nor G₀W₀ has a U.", "VASP gives the quasiparticle levels, in the ground state's magnetic order, and our own scripts extrapolate them in k-points and basis and interpolate them between k-points.", "Coordinates of k are in the reciprocal axes of the conventional cell.", "The remaining notes are on the crystal's structure and ground state.", "r²SCAN+U can choose the wrong magnetic order, or give one to a crystal that really has none."], "values": {"band_gap_eV": 2.03, "gap_type": "indirect", "valence_top_at": "near k = (0.21, 0.21, 0.5)", "conduction_bottom_at": "Γ", "least_direct_gap_eV": 2.24, "least_direct_gap_at": "near k = (0.14, 0.14, 0)", "numerical_error_eV": 0.07, "band_gap_with_spin_orbit_eV": 1.99, "band_gap_in_r²SCAN_eV": 1.22, "quasiparticle_weight_at_valence_top": 0.69, "quasiparticle_weight_at_conduction_bottom": 0.74}, "structure": {"cell": {"a": 4.587, "c": 8.892}, "sites": [["Cr", "4e", 0, 0, 0.3351], ["W", "2a", 0, 0, 0], ["O", "4f", 0.299, 0.299, 0], ["O", "8j", 0.3048, 0.3048, 0.3396]], "relaxed_in": "r²SCAN+U (U = 1 eV on Cr and 3 eV on W)", "starting_structure": "a measured one from the Crystallography Open Database"}, "ground_state": {"method": "r²SCAN+U", "program": "our DFT code", "energy_above_hull_meV_per_atom": 0, "band_gap_eV": 1.78, "band_gap_with_spin_orbit_eV": 1.76, "magnetic_order": "antiferromagnetic"}, "notes_on_the_results": {"notes": ["By their charge within the atoms' spheres, at the nearest k-points that were calculated, the states at the top are 62% Cr d and 25% O p, and those at the bottom 48% W d and 32% Cr d. In these runs r²SCAN's own gap is 1.22 eV. The electrons' permittivity ε∞, in the RPA on r²SCAN's orbitals, is 6.8 on the finest mesh. The quasiparticles' weights Z are 0.69 at the top and 0.74 at the bottom.", "Convergence: meshes of 4 and 16 k-points, with the screening and the empty bands cut off at 100 eV, put the two edge states 2.15 eV apart. Extrapolating the mesh changes that by 0.00 eV, and extrapolating the basis by −0.12 eV. These steps are numerical, and only their sum is G₀W₀'s gap. The basis's effect was found on a coarse mesh, with cutoffs of up to 320 eV, and carried to these states by a fit on their orbitals. The gap's numerical error is about ±0.07 eV, mostly from the basis.", "With spin–orbit coupling and the spins along c, the gap is 1.99 eV. The shifts are those of like states in PBEsol+U, at the edges' k-points and others near them in energy. They are found in a fixed potential, so any reordering of the d orbitals is left out. Self-consistent r²SCAN+U was tried first, but didn't finish, or didn't reach this state or find its like levels."]}, "run_times": {"this_property": ["Our DFT code, r²SCAN+U single point with band energies (18 atoms, 192 k-points, bands at 1 k-point, spin-polarised): 23 s on 4 vCPUs (Intel Xeon 6975P-C)."]}}